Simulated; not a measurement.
{"formula": "Nb3VSe8", "space_group": "R-3m", "property": "magnetic ground state among collinear orders", "method": {"name": "r²SCAN+rVV10", "program": "dft", "known_error": "On metals of V to Ni other than oxides and halides in our tests, it told rightly whether a magnet has a net moment or is an antiferromagnet in 82 of 96, made strong magnets' net moments 14% too large on average, and gave moments to 13 of 22 that have no magnetic order. Its competing phases and elements may have used any of our builds. Put on one zero, their energies agreed within 0.13 meV per atom in nine of ten, but about one magnetic run in fifty ended in another state."}, "notes": ["The moments are spins alone, and a site's is that within a sphere whose radius is about 0.4 of its atom's shortest bond.", "Plain r²SCAN's moments in the antiferromagnetic metals that we tested were about right where the measured ones are large, but 1 to 2 μB too high where those are about 2 μB or less. Plain r²SCAN also gives moments, small or large, to many metals that have no magnetic order.", "Without a U, r²SCAN+rVV10 can turn an insulating sulfide or selenide with moments into a metal, as r²SCAN did GaV₄S₈ in our tests, though most such metals had no gap in HSE06 either."], "caution": "Some of these results are doubtful; see the notes after them.", "structure": {"cell": {"a": 6.963, "c": 19.229}, "sites": [["Nb", "9d", 0.5, 0, 0.5], ["V", "3b", 0, 0, 0.5], ["Se", "6c", 0, 0, 0.2524], ["Se", "18h", 0.164, 0.836, 0.5837]], "relaxed_in": "r²SCAN+rVV10", "starting_structure": "a calculated one from the Alexandria database"}, "values": {"magnetic_order": "antiferromagnetic", "kind_of_order_is_decided_in_this_method": true, "net_moment_μB_per_formula_unit": 0.0, "site_moments_μB": {"Nb": [0.07, -0.07, 0.0], "V": [1.73, -1.73]}, "list_of_orders": [{"order": "the ground state's order (spins opposed in 2/3 of the V–V pairs at 6.97 Å and 2/3 at 7.57 Å)", "energy_meV_per_magnetic_atom": -15.0}, {"order": "spins opposed in 2/3 of the V–V pairs at 6.97 Å and 1/3 at 7.57 Å", "energy_meV_per_magnetic_atom": -14.1}, {"order": "parallel spins", "energy_meV_per_magnetic_atom": 0}, {"order": "spins opposed in none of the V–V pairs at 6.97 Å and all at 7.57 Å", "energy_meV_per_magnetic_atom": 9.8}]}, "ground_state": {"method": "r²SCAN+rVV10", "program": "dft", "energy_above_hull_meV_per_atom": 37}, "notes_on_the_results": {"notes": ["By their coarse meshes of k-points, the list's energies can be several meV off.", "Spins are opposed in 2/3 of the V–V pairs at 6.96 Å and in 2/3 at 7.57 Å. The spins form alternating (012) layers, 5.1 Å apart.", "This is the lowest state found from 11 collinear starts. The list's distances and energies, per V, are from rougher runs with fewer k-points, on the structure relaxed from parallel spins. With the two compared states relaxed and with the full k-points, this state lies 13.9 meV per V below parallel spins. The list leaves out the state without moments, which lies at +461."]}}